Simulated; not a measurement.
{"formula": "Ba4CaCu2O6(CO3)", "space_group": "Amm2", "property": "a calculation that gave no result", "of": {"calculation": "band gap's change with temperature"}, "method": {"name": "the non-adiabatic theory of Allen, Heine and Cardona, with r²SCAN's electrons and harmonic phonons from displaced atoms in a supercell", "program": "VASP 6.6.1, and our DFT code for the ground state and the response to a field"}, "structure": {"cell": {"a": 8.188, "b": 8.032, "c": 8.271}, "sites": [["Ba", "8f", 0.2333, 0.2479, 0], ["Ca", "2a", 0, 0, 0.254], ["Cu", "2a", 0, 0, 0.7512], ["Cu", "2b", 0.5, 0, 0.2672], ["C", "2b", 0.5, 0, 0.7776], ["O", "2a", 0, 0, 0.5295], ["O", "2a", 0, 0, 0.9748], ["O", "2b", 0.5, 0, 0.9342], ["O", "4c", 0.2812, 0, 0.2641], ["O", "4c", 0.3624, 0, 0.702], ["O", "4d", 0, 0.2253, 0.7513]], "relaxed_in": "r²SCAN", "starting_structure": "a calculated one from the Materials Project"}, "ground_state": {"method": "r²SCAN", "program": "our DFT code", "energy_above_hull_meV_per_atom": 0, "magnetic_order": "none"}, "notes_on_the_results": {"notes": ["In r²SCAN it has an imaginary phonon, of 2i meV, away from Γ, so there are no harmonic vibrations to average over. So soft a mode depends on the functional and the meshes, and needn't mean that the crystal distorts. That phonon's wave vector is (0, 0.5, 0.5), in the reciprocal axes of the cell that is given. In a first supercell, of 68 atoms, a phonon branch came out imaginary or nearly so between the calculated wave vectors, so the run was repeated in one of 136 atoms, whose result this is. In the first supercell the gap's shifts at a fixed lattice, at 0 and 300 K, were −478 and −661 meV, with a slope of −1.006 meV/K, and may be far off.", "The remaining notes are on the crystal's structure and ground state.", "At its size, the gap in r²SCAN is typically 20 to 40% too narrow, by our tests, and can be under half the real one."]}, "run_times": {"this_calculation": ["Our DFT code, r²SCAN DFPT permittivity and Born charges with their ground state (17 atoms, 150 k-points, further k-points of its own for the field's response): 1.7 min on 16 vCPUs (Intel Xeon).", "The learned potential PET-OMAD, relaxation, and quasi-harmonic phonons in supercells (17-atom unit cell): 2.8 min on 4 vCPUs (AMD EPYC).", "Our DFT code, r²SCAN single point, 4 runs (17 atoms, 150 k-points): 51 to 71 s each on 4 vCPUs (Intel Xeon), summing to 4.4 min.", "Our DFT code, r²SCAN single point with band energies, 4 runs (17 atoms, 108 k-points, bands at 41 k-points): 14 to 25 s each on 16 vCPUs (Intel Xeon), summing to 72 s.", "The learned potential PET-MAD, relaxation, and quasi-harmonic phonons in supercells (17-atom unit cell): 4.7 min on 4 vCPUs (AMD EPYC)."]}}